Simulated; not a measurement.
{"formula": "Y12Pd6Bi", "space_group": "Im-3", "property": "Bader charges", "method": {"name": "r²SCAN, with Bader's analysis of an all-electron density by linearised augmented plane waves (LAPW), on the structure that was relaxed by PAW", "program": "The DFT code, after a first analysis in the DFT code", "known_error": "LAPW is used since a first analysis by PAW showed a very flat density between the atoms. There a small change of the density can create, remove or multiply the electrons outside the atoms, and the DFT code warns that even a small error or strain can change an atom's charge by over 1 e. We give no figure for LAPW's own error, and these values are for one functional, one volume and one k-mesh, and for its default basis. A larger basis can still change or remove a faint maximum."}, "notes": ["A Bader charge is not an oxidation state: in a salt it's usually smaller, and in an alloy it also counts how the atoms share the space.", "Our own script averages the atoms' charges, and gives any maximum of the density on a bond between two like atoms of a non-metal or metalloid to those atoms.", "Electrons between the atoms, as in an electride, count as an atom's unless the density has a maximum there.", "The values leave out spin–orbit coupling."], "values": {"mean_charges_e": {"Y": 1.27, "Pd": -2.12, "Bi": -2.08}, "mean_basin_volumes_Å3": {"Y": 21.3, "Pd": 32.2, "Bi": 49.0}, "electrons_outside_the_atoms_per_formula_unit": 0.46}, "structure": {"cell": {"a": 10.02}, "sites": [["Y", "24g", 0, 0.1849, 0.3022], ["Pd", "12e", 0.1358, 0, 0.5], ["Bi", "2a", 0, 0, 0]], "relaxed_in": "r²SCAN", "starting_structure": "a calculated one from the Alexandria database"}, "ground_state": {"method": "r²SCAN", "program": "dft", "energy_above_hull_meV_per_atom": 24, "magnetic_order": "none"}, "notes_on_the_results": {"notes": ["The density has maxima away from the nuclei, whose 0.46 electrons per formula unit belong to no atom.", "Those maxima are faint: on the way to a nearby nucleus the density falls by at most 0.056%. The charges of a formula unit's atoms add up to the electrons outside the atoms, and so depend on them too.", "No other run in this record confirms LAPW's figures."]}, "run_times": {"this_property": ["r²SCAN single point with Bader charges (19 atoms, 6×6×6 k-mesh): 15 s on 16 vCPUs (Intel Xeon).", "r²SCAN all-electron LAPW single point with Bader charges (19 atoms, 6×6×6 k-mesh): 3.1 min on 4 vCPUs (Intel Xeon).", "Together these used 17 vCPU-minutes."]}}